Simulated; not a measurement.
{"formula": "CuPS3", "space_group": "C2/m", "property": "dielectric response", "method": {"name": "r²SCAN perturbation theory, at 0 K", "program": "dft", "known_error": "In our tests against measurements, in r²SCAN, electronic permittivities over 5, in transition metals' compounds, were typically 16% too high (12 crystals), and static ones under 20 in those compounds were 13% off (10, mostly measured at room temperature)."}, "notes": ["In our tests on crystals that have gaps under 1.5 eV and no Pb or Bi, the electronic permittivity was up to 40% off.", "Our six compounds of Cu had electronic permittivities 15 to 38% too high.", "The indices and the reflectance, at normal incidence, hold well below the gap and above the vibrations, and the polarisability is by Clausius and Mossotti's relation. A single permittivity is a mean over directions, and the single index and the reflectance follow from the mean electronic permittivity. The principal indices are listed lowest first, and the birefringence is their spread.", "Tensors have x along a and y in the plane of a and b, and a Born tensor is that of the atom at its site's listed position, with a row for each direction of the field. An element's sites are numbered in the structure's order.", "The listed frequencies are harmonic, at Γ and transverse, with each degenerate set given once. Stability away from Γ wasn't calculated.", "The remaining notes are on the crystal's structure and ground state.", "r²SCAN puts Cu's and Ag's filled d levels too high, so such a compound's gap is typically 0.6 to 1.1 eV too narrow, and can close."], "caution": "Some of these results are doubtful; see the notes after them.", "structure": {"cell": {"a": 10.544, "b": 6.463, "c": 7.76, "beta": 125.71}, "sites": [["Cu", "4g", 0, 0.2512, 0], ["P", "4i", 0.3574, 0, 0.2883], ["S", "4h", 0, 0.2598, 0.5], ["S", "4i", 0.1534, 0, 0.2556], ["S", "4i", 0.3476, 0, 0.0188]], "relaxed_in": "r²SCAN", "starting_structure": "a calculated one from the Alexandria database"}, "values": {"static_permittivity": 8.31, "electronic_permittivity": 6.42, "ionic_permittivity": 1.89, "refractive_index": 2.53, "principal_refractive_indices": [2.338, 2.572, 2.678], "birefringence": 0.34, "reflectance_below_the_gap": 0.188, "electronic_polarisability_Å3_per_formula_unit": 16.5, "static_permittivity_tensor": [[8.98, 0, 0.26], [0, 5.72, 0], [0.26, 0, 10.2]], "electronic_permittivity_tensor": [[7.16, 0, 0.09], [0, 5.47, 0], [0.09, 0, 6.63]], "born_charges_e": [{"site": "Cu", "mean": 0.68, "tensor": [[0.72, 0, -0.03], [0, 0.66, 0], [0.04, 0, 0.66]]}, {"site": "P", "mean": 2.85, "tensor": [[3.7, 0, -0.68], [0, 0.3, 0], [1.36, 0, 4.54]]}, {"site": "S1", "mean": -1.22, "tensor": [[-0.66, 0, -0.23], [0, -0.59, 0], [-1.04, 0, -2.42]]}, {"site": "S2", "mean": -1.22, "tensor": [[-2.6, 0, 0.07], [0, -0.18, 0], [-0.69, 0, -0.87]]}, {"site": "S3", "mean": -1.09, "tensor": [[-1.17, 0, 0.86], [0, -0.19, 0], [0.34, 0, -1.9]]}], "infrared_active_frequencies_cm-1": [92, 116, 129, 156, 220, 238, 246, 250, 363, 463, 544, 552], "permittivity_that_each_adds": [0.18, 0.17, 0.07, 0.09, 0.0, 0.17, 0.0, 0.03, 0.19, 0.62, 0.01, 0.36], "other_optical_frequencies_cm-1": [68, 81, 100, 109, 156, 178, 194, 215, 260, 278, 297, 356, 420, 558, 571], "highest_polar_longitudinal_frequency_cm-1": 592}, "ground_state": {"method": "r²SCAN", "program": "dft", "energy_above_hull_meV_per_atom": 65, "magnetic_order": "none"}, "notes_on_the_results": {"notes": ["The k-mesh may be coarse for the vibrations. It wasn't refined further, since a small error in their forces would change the static permittivity by under 4%.", "The least direct gap is only 1.13 eV in r²SCAN, whose gaps are usually too narrow, so the electronic permittivity and the figures that grow with it may be too large. In our tests r²SCAN's ε∞ was 7% above measurement in GaAs, but 29% in Cu₂O, whose band edge has d states.", "Of the 1.89 that the ions add to the mean permittivity, 0.62 comes from the vibration at 463 cm⁻¹ (kinetic energy 53% P and 47% S), 0.36 from that at 552 cm⁻¹ (62% P and 38% S) and 0.19 from that at 363 cm⁻¹ (90% S and 10% P). The lowest vibration that adds 0.1 or more is at 92 cm⁻¹ (49% S and 45% Cu), and adds 0.18. The polar vibrations' mean frequency, weighted by what each adds and taken over inverse squares, is 193 cm⁻¹.", "The lowest optical vibration's kinetic energy is 69% Cu and 28% S, and the highest one's 62% P and 38% S.", "The structure's symmetry forbids piezoelectricity.", "The remaining notes are on the crystal's structure and ground state.", "The crystal lies 65 meV per atom above another structure of this formula, one from the Materials Project in space group P4_2/mnm."]}, "run_times": {"this_property": ["r²SCAN DFPT Γ-point phonons, permittivity and Born charges with their ground state (10 atoms, 100 k-points, further k-points of its own for the field's response): 42 s on 16 vCPUs (Intel Xeon)."]}}